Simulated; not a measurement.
{"formula": "PaRuIn", "space_group": "C2/m", "property": "optical response and colour of a metal", "method": {"name": "r²SCAN", "program": "our DFT code", "known_error": "In our tests on 21 metals, its reflectance near 633 nm missed the measured one by 4 percentage points in the median, but by 19 to 28 in copper, TiN and AuAl₂, and in an earlier test by 38 in VN."}, "notes": ["The spectrum is that of independent particles, without local fields or spin–orbit coupling. The free electrons' damping isn't calculated, but taken as 0.1 eV. The transitions between bands are smeared by 0.1 eV, and their lifetimes, which would smooth peaks and dips, are left out.", "A reflectance is a flat surface's at normal incidence, and the colour is that of its mirror reflection in daylight. They and ε are means over polarisations. The film is free-standing and has that mean ε, and the sunlight is AM1.5G. The sphere is far smaller than the wavelength, and a value for a range is a mean over photon energy.", "Correlation, which makes the electrons of a narrow f band heavier, is left out, so the real plasma energies are probably lower. r²SCAN misplaces the f levels of Pa, so the transitions from or to them are unreliable.", "The lowest plasmon is taken as the first energy at which ε₁ rises through zero with an ε₂ under 2, or under 5 if that zero is sharp. The strongest peak of energy loss can lie far higher. Over 8 eV ε₁ often grazes zero, so the plasmon can be many eV wide, and another zero could have counted. Its energy hasn't been tested against measurement.", "The remaining notes are on the crystal's structure and ground state.", "Few compounds of Pa have been made, so a missing competing phase is likelier than usual.", "DFT can miss strong correlation in the 5f bands of protactinium, so the real states at the Fermi level may be quite different."], "values": {"unscreened_plasma_energy_of_free_electrons_eV": 2.64, "least_unscreened_plasma_energy_over_polarisations_eV": 1.85, "polarisation_of_plasmon_and_onset": "in the direction in which the crystal conducts best", "lowest_plasmon_eV": 13.13, "interband_onset_eV": null, "reflectance_percent": {"450 nm": 50, "550 nm": 48, "633 nm": 50, "650 nm": 52}, "permittivity_at_633_nm": {"ε1": 3.6, "ε2": 19}, "interband_ε2": {"0.5 eV": 45, "0.75 eV": 33, "1 eV": 33, "1.25 eV": 28, "1.5 eV": 27, "2 eV": 18, "3 eV": 16, "5 eV": 13}, "colour_CIELAB": {"L*": 75, "a*": 0, "b*": -1, "C*": 1}, "sunlight_absorbed_by_an_opaque_piece_percent": 47, "daylight_through_a_10_nm_film_percent": 23, "width_of_hyperbolic_range_eV": 0.0, "absorption_of_a_small_sphere_in_water_um2_per_um3": {"400 to 700 nm": 13, "700 to 1350 nm": 4.7}, "mean_interband_ε2_from_800_to_2500_nm": 32}, "structure": {"cell": {"a": 11.416, "b": 4.808, "c": 4.993, "beta": 104.94}, "sites": [["Pa", "4i", 0.1389, 0, 0.3115], ["Ru", "4i", 0.1929, 0, 0.7859], ["In", "4i", 0.4223, 0, 0.1951]], "relaxed_in": "r²SCAN", "starting_structure": "a calculated one from the Open Quantum Materials Database"}, "ground_state": {"method": "r²SCAN", "program": "our DFT code", "energy_above_hull_meV_per_atom": 0, "magnetic_order": "none"}, "repeats": [{"of": "a metal's optical spectrum", "report": ["Where the record gives no value, any figure that this repeat has for it isn't a value either.", "Optical spectrum by independent particles, in VASP with r²SCAN, on the structure that r²SCAN relaxed in our DFT code, without local fields or spin–orbit coupling. It takes from our DFT code what the highest bands add to ε₁. The free electrons' damping isn't calculated, but taken as 0.1 eV. VASP smears the transitions by 0.25 eV, against 0.1 in our DFT code, so more of the lowest ones' absorption can show at 0.5 eV.", "The free electrons' plasma energy is 2.68 eV (3.0 nearly perpendicular to the bc plane, 2.9 along b and 2.1 at 6° from c). The plasmon is given for light polarised in the direction in which the crystal conducts best. That polarisation's ε₁ first rises through zero at 0.79 eV, but with an ε₂ of 33 that is too damped to count as a plasmon. The lowest zero that is sharp, or has little loss, is the plasmon at 13.18 eV.", "The transitions between bands give a mean ε₂ of 45 at 0.5 eV, 32 at 1 eV, 20 at 2 eV, 16 at 3 eV and 13 at 5 eV. For light polarised in the direction in which the crystal conducts best, their ε₂ is already over 1 at 0.3 eV, the lowest energy that is looked at, so no onset is given. A clear window, in which it stays under 1 just above the plasmon, is looked for only where the plasmon lies under 5 eV.", "At 633 nm (1.96 eV) the mean ε is 5.1 + 21i, which carries no surface plasmon at this wavelength, so that the quality −ε₁/ε₂ counts as 0, and a flat surface reflects 50%, as a mean over polarisations. With the polarisation, the reflectance runs from 46 to 55%, a contrast of 8 points by the unrounded values.", "It reflects 50% at 450 nm, 49% at 550 nm and 51% at 650 nm. In daylight that is a lightness L* of 76, with a* = 1 (red is positive and green negative) and b* = 0 (yellow is positive and blue negative), for a chroma of 1.", "An opaque piece absorbs 47% of sunlight (AM1.5G), and a free film 10 nm thick, with its ε averaged over directions, would pass 23% of daylight.", "A sphere of it in water, far smaller than the wavelength, has a cross-section for absorption, in μm² for each μm³, of 12 from 400 to 700 nm and 4.7 from 700 to 1350 nm, as means over photon energy. It has no strong, clear peak between 0.5 and 5 eV, but rises to 43 by 5 eV. The sphere's plasmon needs ε₁ near −3.5 and a small ε₂.", "From 800 to 2500 nm the transitions between bands give a mean ε₂ of 33. Within that range their ε₂ is 45 at 0.5 eV, 36 at 0.75 eV, 32 at 1 eV, 29 at 1.25 eV and 26 at 1.5 eV.", "From 3.87 eV to 4.76 eV, ε₁ is negative for one polarisation and positive for another, and that is the widest of several such stretches. But to count as hyperbolic it has to be larger in size than ε₂ in both, and no such range is 0.05 eV wide. Within that stretch it comes nearest at 4.48 eV, where ε is −1.2 + 14i at 48° from a and 0.96 + 11i along b.", "These values are from the mean of the spectra on several k-meshes, whose plasma energies are 2.7, 2.7 and 2.7 eV."]}], "notes_on_the_results": {"notes": ["The free electrons' plasma energy is 2.64 eV (3.0 nearly perpendicular to the bc plane, 2.9 along b and 1.9 at 3° from c). The plasmon is given for light polarised in the direction in which the crystal conducts best. That polarisation's ε₁ first rises through zero at 0.92 eV, but with an ε₂ of 27 that is too damped to count as a plasmon. The lowest zero that is sharp, or has little loss, is the plasmon at 13.13 eV.", "For light polarised in the direction in which the crystal conducts best, the ε₂ of the transitions between bands is already over 1 at 0.3 eV, the lowest energy that is looked at, so no onset is given. A clear window, in which it stays under 1 just above the plasmon, is looked for only where the plasmon lies under 5 eV.", "At 633 nm, depending on the polarisation, the reflectance runs from 46 to 54%, a contrast of 8 points.", "The absorption of a small sphere of it in water has no strong, clear peak between 0.5 and 5 eV, but rises to 42 μm² per μm³ by 5 eV. The sphere's plasmon needs ε₁ near −3.5 and a small ε₂.", "From 3.72 eV to 4.64 eV, ε₁ is negative for one polarisation and positive for another, and that is the widest of several such stretches. But to count as hyperbolic it has to be larger in size than ε₂ in both, and no such range is 0.05 eV wide. Within that stretch it comes nearest at 4.49 eV, where ε is −1.5 + 13i at 42° from a and 1.3 + 11i along b."]}, "run_times": {"this_property": ["Our DFT code, r²SCAN single point with independent-particle optics (6 atoms, 480 k-points, 115 bands, k·p interpolation between the k-points): 6.4 min on 4 vCPUs (Intel Xeon)."]}}